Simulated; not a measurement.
{"series": "Core levels after adsorption of H2S and the thiols, RSH, on fluorinated monoclinic HfO₂(-111), with 18.3 F per nm²", "what_changes": "the group R", "about": "These values are gathered from the members' own records, and the series may have further members that aren't given here. A pair of members is compared in the methods that have both. The methods disagree on it if two put it in opposite orders, each by more than any stated margin, and it's otherwise too close to tell if one is within that margin. Signs are counted likewise. A percentage is null where the mean size is within the margin. Agreement between methods doesn't show that they're right.", "quantities": [{"quantity": "S 2p3/2 binding energy from the clean face's vacuum level, in eV", "methods_and_checks": ["Plane-wave PAW DFT in VASP 6.6.1, as the difference of total energies with and without a core hole, corrected on a surface for the hole's periodic images. Each functional takes the same structure, which r²SCAN+rVV10 in our DFT code relaxed, mostly from a learned potential's proposal. Each element's binding energies are tied to one measured line, so the functionals' agreement on their size shows little, and it's their changes between members that test them. The runs have a frozen core, and on our test molecules r²SCAN's 2p shifts of Al, Si, P and S were on average 6 to 7% larger than all-electron PySCF's, by up to 0.6 eV, and some metals' were off by as large a share or more. A small shift whose initial- and final-state parts nearly cancel can be off by a larger one. A member with unlike atoms of an element gives the sort that its note names. Unless the quantity names an element, that atom can be of another element from one member to the next, as the one that binds comes first. Outside metals each face has its own zero, its vacuum level, so a change of binding energy between faces includes that of their potentials, and spectra wouldn't show it as it stands. Members can differ in their site and coverage, and their own records have the known errors."], "members": [{"member": "H2S", "note": "2p3/2 of S in H2S, bonded to 2 H, and to Hf of the surface; its sort is unchecked against measurements", "r²SCAN": 170.5, "HSE06": 170.56, "PBEsol": 170.41}, {"member": "MeSH", "note": "2p3/2 of S in MeSH, bonded to H and C, and to Hf of the surface; its sort is unchecked against measurements", "r²SCAN": 170.04, "HSE06": 170.1, "PBEsol": 170.0}, {"member": "EtSH", "note": "2p3/2 of S in EtSH, bonded to H and C, and to Hf of the surface; its sort is unchecked against measurements", "r²SCAN": 169.81, "HSE06": 169.88, "PBEsol": 169.78}, {"member": "BuSH", "note": "2p3/2 of S in BuSH, bonded to H and C, and to Hf of the surface; its sort is unchecked against measurements", "r²SCAN": 169.72, "HSE06": 169.8, "PBEsol": 169.69}], "agreement": {"margin": 0.1, "all methods": {"on_each_member's_sign": {"agree": 4, "disagree": 0}, "on_each_pair's_order": {"agree": 5, "disagree": 0, "too_close_to_tell": 1}}, "HSE06 against r²SCAN": {"on_each_member's_sign": {"agree": 4, "disagree": 0}, "on_each_pair's_order": {"agree": 5, "disagree": 0, "too_close_to_tell": 1}, "mean_difference": 0.0675, "mean_absolute_difference_as_percent_of_the_mean_size": 0.0, "mean_absolute_difference_in_changes_between_members_as_percent_of_their_mean_size": 2.7}, "PBEsol against r²SCAN": {"on_each_member's_sign": {"agree": 4, "disagree": 0}, "on_each_pair's_order": {"agree": 5, "disagree": 0, "too_close_to_tell": 1}, "mean_difference": -0.0475, "mean_absolute_difference_as_percent_of_the_mean_size": 0.0, "mean_absolute_difference_in_changes_between_members_as_percent_of_their_mean_size": 7.4}}}, {"quantity": "shift of the named atom's line from the free molecule's, in eV", "methods_and_checks": ["Plane-wave PAW DFT in VASP 6.6.1, as the difference of total energies with and without a core hole, corrected on a surface for the hole's periodic images. Each functional takes the same structure, which r²SCAN+rVV10 in our DFT code relaxed, mostly from a learned potential's proposal. Each element's binding energies are tied to one measured line, so the functionals' agreement on their size shows little, and it's their changes between members that test them. The runs have a frozen core, and on our test molecules r²SCAN's 2p shifts of Al, Si, P and S were on average 6 to 7% larger than all-electron PySCF's, by up to 0.6 eV, and some metals' were off by as large a share or more. A small shift whose initial- and final-state parts nearly cancel can be off by a larger one. A member with unlike atoms of an element gives the sort that its note names. Unless the quantity names an element, that atom can be of another element from one member to the next, as the one that binds comes first. Outside metals each face has its own zero, its vacuum level, so a change of binding energy between faces includes that of their potentials, and spectra wouldn't show it as it stands. Members can differ in their site and coverage, and their own records have the known errors."], "members": [{"member": "H2S", "note": "2p3/2 of S in H2S, bonded to 2 H, and to Hf of the surface; counted from free H2S's S bonded to 2 H; its sort is unchecked against measurements", "r²SCAN": 0.3, "HSE06": 0.36, "PBEsol": 0.21}, {"member": "MeSH", "note": "2p3/2 of S in MeSH, bonded to H and C, and to Hf of the surface; counted from free MeSH's S bonded to H and C; its sort is unchecked against measurements", "r²SCAN": 0.58, "HSE06": 0.62, "PBEsol": 0.5}, {"member": "EtSH", "note": "2p3/2 of S in EtSH, bonded to H and C, and to Hf of the surface; counted from free EtSH's S bonded to H and C; its sort is unchecked against measurements", "r²SCAN": 0.64, "HSE06": 0.69, "PBEsol": 0.56}, {"member": "BuSH", "note": "2p3/2 of S in BuSH, bonded to H and C, and to Hf of the surface; counted from free BuSH's S bonded to H and C; its sort is unchecked against measurements", "r²SCAN": 0.68, "HSE06": 0.73, "PBEsol": 0.61}], "agreement": {"margin": 0.1, "all methods": {"on_each_member's_sign": {"agree": 4, "disagree": 0}, "on_each_pair's_order": {"agree": 3, "disagree": 0, "too_close_to_tell": 3}}, "HSE06 against r²SCAN": {"on_each_member's_sign": {"agree": 4, "disagree": 0}, "on_each_pair's_order": {"agree": 3, "disagree": 0, "too_close_to_tell": 3}, "mean_difference": 0.05, "mean_absolute_difference_as_percent_of_the_mean_size": 9.1, "mean_absolute_difference_in_changes_between_members_as_percent_of_their_mean_size": 5.0}, "PBEsol against r²SCAN": {"on_each_member's_sign": {"agree": 4, "disagree": 0}, "on_each_pair's_order": {"agree": 3, "disagree": 0, "too_close_to_tell": 3}, "mean_difference": -0.08, "mean_absolute_difference_as_percent_of_the_mean_size": 14.5, "mean_absolute_difference_in_changes_between_members_as_percent_of_their_mean_size": 5.0}}}, {"quantity": "shift from the substrate's own line, of a surface atom that the species has changed, in eV", "methods_and_checks": ["Plane-wave PAW DFT in VASP 6.6.1, as the difference of total energies with and without a core hole, corrected on a surface for the hole's periodic images. Each functional takes the same structure, which r²SCAN+rVV10 in our DFT code relaxed, mostly from a learned potential's proposal. Each element's binding energies are tied to one measured line, so the functionals' agreement on their size shows little, and it's their changes between members that test them. The runs have a frozen core, and on our test molecules r²SCAN's 2p shifts of Al, Si, P and S were on average 6 to 7% larger than all-electron PySCF's, by up to 0.6 eV, and some metals' were off by as large a share or more. A small shift whose initial- and final-state parts nearly cancel can be off by a larger one. A member with unlike atoms of an element gives the sort that its note names. Unless the quantity names an element, that atom can be of another element from one member to the next, as the one that binds comes first. Outside metals each face has its own zero, its vacuum level, so a change of binding energy between faces includes that of their potentials, and spectra wouldn't show it as it stands. Members can differ in their site and coverage, and their own records have the known errors."], "members": [{"member": "H2S", "note": "4f7/2 of surface Hf bonded to 3 O and 4 F, and to S of the species; its sort is unchecked against measurements", "r²SCAN": 0.95, "HSE06": 0.98, "PBEsol": 0.91}, {"member": "MeSH", "note": "4f7/2 of surface Hf bonded to 3 O and 4 F, and to S of the species; its sort is unchecked against measurements", "r²SCAN": 0.87, "HSE06": 0.91, "PBEsol": 0.84}, {"member": "EtSH", "note": "4f7/2 of surface Hf bonded to 3 O and 4 F, and to S of the species; its sort is unchecked against measurements", "r²SCAN": 0.84, "HSE06": 0.88, "PBEsol": 0.81}, {"member": "BuSH", "note": "4f7/2 of surface Hf bonded to 3 O and 4 F, and to S of the species; its own record has a doubt; its sort is unchecked against measurements. Its energy was slow to settle, probably as electrons drifted into a level that the hole pulls down, so every functional's value may include some or all of that transfer.", "HSE06": 0.86, "PBEsol": 0.79}]}, {"quantity": "C 1s binding energy from the clean face's vacuum level, in eV", "methods_and_checks": ["Plane-wave PAW DFT in VASP 6.6.1, as the difference of total energies with and without a core hole, corrected on a surface for the hole's periodic images. Each functional takes the same structure, which r²SCAN+rVV10 in our DFT code relaxed, mostly from a learned potential's proposal. Each element's binding energies are tied to one measured line, so the functionals' agreement on their size shows little, and it's their changes between members that test them. The runs have a frozen core, and on our test molecules r²SCAN's 2p shifts of Al, Si, P and S were on average 6 to 7% larger than all-electron PySCF's, by up to 0.6 eV, and some metals' were off by as large a share or more. A small shift whose initial- and final-state parts nearly cancel can be off by a larger one. A member with unlike atoms of an element gives the sort that its note names. Unless the quantity names an element, that atom can be of another element from one member to the next, as the one that binds comes first. Outside metals each face has its own zero, its vacuum level, so a change of binding energy between faces includes that of their potentials, and spectra wouldn't show it as it stands. Members can differ in their site and coverage, and their own records have the known errors."], "members": [{"member": "MeSH", "note": "1s of C in MeSH, bonded to 3 H and S; its sort is unchecked against measurements", "r²SCAN": 291.54, "HSE06": 291.58, "PBEsol": 291.47}, {"member": "EtSH", "note": "1s of C in EtSH, bonded to 2 H, C and S; its sort is unchecked against measurements", "r²SCAN": 291.53, "HSE06": 291.58, "PBEsol": 291.49}, {"member": "BuSH", "note": "1s of C in BuSH, bonded to 2 H, C and S; its sort is unchecked against measurements", "r²SCAN": 291.26, "HSE06": 291.32, "PBEsol": 291.23}], "agreement": {"margin": 0.1, "all methods": {"on_each_member's_sign": {"agree": 3, "disagree": 0}, "on_each_pair's_order": {"agree": 2, "disagree": 0, "too_close_to_tell": 1}}, "HSE06 against r²SCAN": {"on_each_member's_sign": {"agree": 3, "disagree": 0}, "on_each_pair's_order": {"agree": 2, "disagree": 0, "too_close_to_tell": 1}, "mean_difference": 0.05, "mean_absolute_difference_as_percent_of_the_mean_size": 0.0, "mean_absolute_difference_in_changes_between_members_as_percent_of_their_mean_size": 7.1}, "PBEsol against r²SCAN": {"on_each_member's_sign": {"agree": 3, "disagree": 0}, "on_each_pair's_order": {"agree": 2, "disagree": 0, "too_close_to_tell": 1}, "mean_difference": -0.0467, "mean_absolute_difference_as_percent_of_the_mean_size": 0.0, "mean_absolute_difference_in_changes_between_members_as_percent_of_their_mean_size": 14.3}}}]}